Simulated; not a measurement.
{"material": "amorphous B₄₄N₃₀H₁₈C₈ at 1.921 g/cm³", "family": "covalent amorphous films", "design": {"base": "B", "second": "H", "second_percent": 18, "third": "N", "third_percent": 30, "fourth": "C", "fourth_percent": 8, "packing": 64}, "nominal_atomic_percent": {"B": 44.0, "C": 8.0, "H": 18.0, "N": 30.0}, "method": "One cell of this glass, which learned potentials quenched from the melt and DFT then relaxed. One cell's values scatter about the glass's. Springs hindered gas molecules from forming while it was hot, and where there is Si they also hinder any O from bonding to C or H. The density is an input. So fast a quench leaves far more dangling bonds than a real film has, and the composition may really crystallise or unmix. VASP then calculated the cells in r²SCAN+rVV10 at one k-point, without spin. A cell counts as relaxed if no force is over 0.15 eV/Å. A learned potential proposes how the ions follow a strain or a field, and directions in which it slides are pinned. That can leave one cell's modulus a fifth too high. The moduli are Voigt's averages, an upper bound. Neighbours are counted within 0.4 Å of the sum of their covalent radii but not across four-membered rings, and their means are over the atoms other than hydrogen. The mean bond length averages each kind of bond's median, and leaves out bonds to hydrogen. The formation energy is from the elements' crystals and molecules, whose runs had their own cutoff and k-meshes, with no correction. The electrons' responses are plain r²SCAN's. The spectrum is of independent electrons on a finer mesh, with the empty bands raised by HSE06's shift. The index is at 633 nm, from ε∞ in a finite field, with that spectrum's dispersion. A defect's absorption can pull a cell's index below √ε∞.", "check_against_measurements": {"summary": "Against measurements on deposited films, at their measured densities, this method's mean error, and its root-mean-square error in a change, were: Young's modulus 15% high and 31% (9 cases, and 4 with no value); index 31% high and 76% (10 cases, and 7 with no value); dielectric constant κ 4% low and 23% (13 cases, and 1 with no value). Over amorphous materials of all sorts, they were 1% high and 2% for 50 bond lengths, and 1% high and 13% for 53 coordination numbers. The index did no better than predicting no change. No formation energy or thermal conductivity was compared.", "properties": {"Young's modulus": {"bar": "missed, with an error in a change of 31%, against a bar of 22% and 143% for predicting no change", "least_change_taken_as_resolved": "37%"}, "dielectric constant κ": {"bar": "missed, with an error in a change of 23%, against a bar of 15% and 40% for predicting no change", "least_change_taken_as_resolved": "27%"}, "mean bond length": {"bar": "missed, with an error in a change of 2.7% among films, against a bar of 2% and 22% for predicting no change", "least_change_taken_as_resolved": "4%"}, "mean coordination number": {"bar": "missed, with an error in a change of 13% (15% among films), against a bar of 10% and 69% for predicting no change", "least_change_taken_as_resolved": "17%"}}, "failed": {"refractive index": "an error in a change of 76%, against a bar of 3.5% and 18% for predicting no change"}}, "atoms_in_the_cell": {"B": 50, "C": 9, "H": 20, "N": 34}, "density_g_per_cm3": 1.921, "youngs_modulus_gpa": 141.284, "mean_coordination": 3.344, "mean_bond_length_angstrom": 1.517, "formation_energy_ev_per_atom": -0.55, "pressure_gpa": 1.244, "bulk_modulus_gpa": 108.117, "shear_modulus_gpa": 55.094, "failures": [], "structure_from_the_learned_potential": {"cubic_cell_side_angstrom": 9.966, "positions_angstrom": {"B": [[7.94, 1.87, 8.392], [2.08, 2.667, 3.023], [3.837, 7.309, 8.705], [1.26, 1.631, 1.11], [4.928, 0.778, 0.338], [5.586, 2.458, 2.126], [3.906, 2.63, 3.258], [7.334, 1.292, 5.704], [0.588, 4.839, 3.427], [4.146, 9.909, 5.26], [5.84, 2.723, 7.167], [3.999, 5.819, 0.798], [8.564, 3.128, 4.986], [2.616, 4.21, 7.433], [2.412, 1.378, 6.095], [4.077, 3.992, 4.256], [6.73, 4.688, 1.239], [9.15, 3.993, 7.348], [4.061, 0.502, 7.693], [9.867, 8.849, 1.868], [2.864, 2.69, 8.234], [2.949, 1.158, 3.487], [6.194, 2.814, 9.648], [3.197, 5.559, 8.207], [0.606, 9.123, 4.398], [7.769, 7.729, 2.608], [2.957, 3.427, 0.719], [5.959, 8.493, 4.4], [8.758, 5.235, 5.135], [9.418, 0.384, 9.803], [9.881, 2.788, 9.342], [9.834, 6.357, 1.505], [9.802, 1.039, 5.495], [7.295, 7.274, 5.301], [4.444, 3.89, 2.37], [0.851, 4.123, 1.166], [9.596, 7.863, 9.454], [3.686, 8.41, 0.917], [0.054, 9.171, 7.051], [5.369, 8.437, 6.864], [8.904, 6.552, 7.21], [6.443, 4.456, 3.63], [4.306, 0.059, 2.862], [6.5, 3.626, 5.227], [0.15, 7.002, 3.731], [0.909, 3.46, 5.544], [2.588, 4.262, 4.848], [1.539, 0.722, 2.479], [5.515, 8.274, 1.5], [9.706, 5.319, 9.284]], "C": [[7.742, 4.144, 4.32], [4.368, 7.125, 1.616], [2.862, 8.297, 9.545], [5.382, 4.66, 4.744], [0.513, 9.718, 2.95], [4.626, 9.603, 1.394], [9.646, 7.84, 7.82], [5.35, 7.581, 8.178], [1.35, 7.765, 4.314]], "H": [[1.689, 7.276, 5.225], [5.999, 7.885, 9.01], [2.157, 7.867, 3.582], [2.577, 9.261, 9.14], [3.176, 6.769, 7.553], [6.113, 1.768, 2.955], [7.211, 0.239, 6.222], [4.88, 3.434, 7.254], [5.77, 6.605, 7.921], [5.341, 5.568, 5.348], [0.697, 2.019, 6.974], [1.965, 7.71, 9.729], [7.443, 8.899, 0.931], [7.381, 5.647, 1.495], [7.49, 9.902, 9.002], [0.561, 0.032, 7.763], [7.129, 4.624, 9.157], [5.146, 9.4, 8.881], [4.207, 6.957, 2.691], [0.726, 7.421, 7.767]], "N": [[3.018, 0.783, 4.98], [8.597, 1.678, 5.106], [9.656, 9.01, 0.403], [7.146, 7.702, 3.869], [9.696, 6.534, 0.1], [9.412, 3.959, 5.898], [8.192, 6.383, 5.971], [6.356, 2.337, 5.858], [0.006, 9.574, 5.649], [3.738, 5.969, 9.374], [9.081, 2.759, 8.134], [3.021, 1.47, 7.385], [5.993, 4.022, 2.301], [3.687, 4.534, 1.33], [9.183, 5.295, 7.949], [9.36, 7.452, 2.447], [6.138, 8.022, 5.75], [6.577, 2.35, 8.295], [0.574, 5.203, 2.034], [3.083, 2.66, 9.582], [0.249, 4.09, 9.85], [2.024, 4.262, 6.134], [4.48, 9.557, 6.616], [9.799, 5.725, 4.238], [1.328, 3.682, 4.01], [0.974, 1.948, 5.976], [0.245, 1.571, 0.097], [6.98, 8.2, 1.497], [8.241, 0.614, 9.006], [4.768, 0.371, 8.917], [1.704, 3.006, 1.573], [5.612, 2.007, 0.696], [4.886, 9.426, 4.074], [6.679, 4.145, 9.921]]}}, "structure_relaxed_by_dft": {"cubic_cell_side_angstrom": 9.966, "positions_angstrom": {"B": [[7.918, 1.857, 8.379], [2.107, 2.637, 3.01], [3.848, 7.281, 8.685], [1.204, 1.617, 1.122], [4.929, 0.781, 0.341], [5.577, 2.472, 2.161], [3.955, 2.642, 3.3], [7.331, 1.362, 5.698], [0.627, 4.814, 3.411], [4.126, 9.838, 5.262], [5.844, 2.779, 7.197], [4.023, 5.771, 0.769], [8.584, 3.137, 4.932], [2.511, 4.187, 7.442], [2.405, 1.343, 6.076], [4.106, 3.944, 4.317], [6.72, 4.721, 1.242], [9.156, 3.984, 7.336], [4.086, 0.507, 7.676], [9.869, 8.878, 1.889], [2.804, 2.663, 8.19], [2.961, 1.152, 3.505], [6.151, 2.84, 9.667], [3.151, 5.553, 8.189], [0.541, 9.124, 4.429], [7.787, 7.71, 2.589], [2.965, 3.416, 0.679], [5.966, 8.453, 4.394], [8.809, 5.232, 5.138], [9.397, 0.376, 9.793], [9.875, 2.785, 9.326], [9.857, 6.353, 1.505], [9.779, 1.05, 5.486], [7.34, 7.276, 5.295], [4.458, 3.89, 2.372], [0.881, 4.123, 1.15], [9.591, 7.867, 9.475], [3.724, 8.377, 0.899], [0.016, 9.195, 7.079], [5.399, 8.425, 6.871], [8.956, 6.555, 7.212], [6.452, 4.546, 3.632], [4.275, 0.012, 2.869], [6.498, 3.689, 5.202], [0.126, 6.997, 3.728], [0.909, 3.436, 5.528], [2.598, 4.212, 4.873], [1.509, 0.734, 2.495], [5.547, 8.271, 1.494], [9.718, 5.316, 9.282]], "C": [[7.732, 4.161, 4.312], [4.421, 7.086, 1.566], [2.901, 8.278, 9.532], [5.389, 4.729, 4.743], [0.461, 9.751, 2.992], [4.633, 9.579, 1.392], [9.638, 7.858, 7.849], [5.36, 7.546, 8.162], [1.284, 7.77, 4.38]], "H": [[1.613, 7.277, 5.297], [5.996, 7.875, 9.002], [2.111, 7.882, 3.667], [2.583, 9.241, 9.135], [3.188, 6.719, 7.482], [6.211, 1.808, 2.946], [7.165, 0.298, 6.193], [4.919, 3.532, 7.276], [5.794, 6.567, 7.904], [5.359, 5.621, 5.373], [0.698, 2.011, 6.965], [2.016, 7.671, 9.757], [7.455, 8.957, 0.973], [7.45, 5.63, 1.494], [7.443, 9.911, 9.017], [0.508, 0.083, 7.776], [7.099, 4.648, 9.162], [5.01, 9.35, 8.932], [4.291, 6.97, 2.655], [0.729, 7.465, 7.819]], "N": [[2.988, 0.702, 4.973], [8.584, 1.698, 5.066], [9.644, 9.017, 0.419], [7.153, 7.664, 3.852], [9.698, 6.53, 0.103], [9.423, 3.944, 5.886], [8.259, 6.408, 5.963], [6.393, 2.44, 5.898], [9.914, 9.584, 5.675], [3.726, 5.942, 9.346], [9.057, 2.76, 8.124], [3.045, 1.466, 7.346], [5.981, 4.089, 2.32], [3.728, 4.486, 1.296], [9.229, 5.289, 7.931], [9.361, 7.443, 2.443], [6.195, 8.034, 5.76], [6.558, 2.371, 8.32], [0.647, 5.222, 2.018], [3.075, 2.703, 9.52], [0.246, 4.084, 9.848], [1.991, 4.283, 6.129], [4.491, 9.531, 6.622], [9.83, 5.688, 4.205], [1.342, 3.638, 3.991], [0.971, 1.938, 5.967], [0.215, 1.566, 0.087], [7.0, 8.211, 1.491], [8.214, 0.601, 8.996], [4.758, 0.365, 8.93], [1.691, 2.981, 1.563], [5.596, 2.018, 0.716], [4.856, 9.336, 4.069], [6.621, 4.188, 9.926]]}}, "run_times": ["melt and quenches on learned NEPs in LAMMPS, and an anneal on PET-MAD-S 1.6, 6 runs (111 to 115 atoms): 7,809 to 10,138 s each on 4 vCPUs (AMD EPYC).", "r²SCAN+rVV10 relaxation in VASP, 5 runs (111 to 115 atoms): 459 to 1,167 s each on 16 vCPUs (AMD EPYC, Intel Xeon).", "r²SCAN response to a field in VASP, 4 runs (111 to 115 atoms): 793 to 1,518 s each on 16 vCPUs (AMD EPYC).", "r²SCAN+rVV10 force constants in VASP, 3 runs (111 to 115 atoms): 407 to 998 s each on 16 vCPUs (AMD EPYC).", "r²SCAN+rVV10 elastic constants in VASP, 4 runs (111 to 115 atoms): 673 to 1,652 s each on 16 vCPUs (AMD EPYC, Intel Xeon).", "HSE06 levels in VASP, 4 runs (111 to 115 atoms): 86 to 108 s each on 16 vCPUs (AMD EPYC, Intel Xeon).", "r²SCAN optical spectrum in VASP, 4 runs (111 to 115 atoms): 226 to 441 s each on 16 vCPUs (AMD EPYC).", "r²SCAN+rVV10 force constants in VASP, with no result: 420 s on 16 vCPUs (AMD EPYC).", "r²SCAN+rVV10 elastic constants in VASP, with no result: 457 s on 16 vCPUs (Intel Xeon).", "r²SCAN response to a field in VASP (again, by damped steps, as the Born charges had missed their sum rule) (111 atoms): 1,171 s on 16 vCPUs (AMD EPYC)."]}